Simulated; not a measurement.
{"material": "amorphous Ta₇₀Hf₂₂Nb₈ oxide", "family": "optical oxide films and glasses", "design": {"base": "Ta", "second": "Hf", "second_percent": 22, "third": "Nb", "third_percent": 8, "fourth": null, "fourth_percent": 0}, "nominal_atomic_percent": {"Hf": 6.49, "Nb": 2.36, "O": 70.5, "Ta": 20.65}, "method": "One cell of this glass, which learned potentials quenched from the melt and DFT then relaxed. One cell's values scatter about the glass's. Springs kept the hot anions from pairing. So fast a quench leaves more disorder than a real glass has, and the composition may really crystallise or unmix. VASP then calculated the cells in r²SCAN+rVV10 at one k-point, without spin. A cell counts as relaxed if no force is over 0.15 eV/Å. A learned potential proposes how the ions follow a strain or a field, and directions in which it slides are pinned. That can leave one cell's modulus a fifth too high. The moduli are Voigt's averages, an upper bound. Neighbours are counted within 1.32 times the cation's usual distance to its three nearest anions, and their means are over the cations. The mean bond length averages each kind of bond's median. The formation energy is from the elements' crystals and molecules, whose runs had their own cutoff and k-meshes, with no correction. The electrons' responses are plain r²SCAN's. The spectrum is of independent electrons on a finer mesh, with the empty bands raised by HSE06's shift. Tauc's line is fitted where α is 30,000 to 200,000 per cm, and no gap is given where it ends well below the cells' lowest transitions. The index is at 633 nm, from ε∞ in a finite field, with that spectrum's dispersion.", "check_against_measurements": {"summary": "Against measurements on dense films and bulk glasses of oxides and oxynitrides, this method's mean error, and its root-mean-square error in a change, were: density 1% low and 5% (45 cases); Young's modulus 18% low and 21% (29 cases); index 1% high and 3% (34 cases); dielectric constant κ 3% low and 37% (76 cases); Tauc gap 13% low and 23% (31 cases, and 1 with no value). Over amorphous materials of all sorts, they were 1% high and 2% for 50 bond lengths, and 1% high and 13% for 53 coordination numbers. No formation energy or thermal conductivity was compared.", "properties": {"density": {"bar": "met", "least_change_taken_as_resolved": "12%"}, "Young's modulus": {"bar": "missed, with an error in a change of 21% (23% among films), against a bar of 11% and 64% for predicting no change", "least_change_taken_as_resolved": "26%"}, "refractive index": {"bar": "missed, with an error in a change of 4.1% among films, against a bar of 3.5% and 19% for predicting no change", "least_change_taken_as_resolved": "7%"}, "dielectric constant κ": {"bar": "missed, with an error in a change of 37% (45% among films), against a bar of 15% and 90% for predicting no change", "least_change_taken_as_resolved": "57%"}, "Tauc gap": {"bar": "missed, with an error in a change of 23%, against a bar of 9% and 39% for predicting no change", "least_change_taken_as_resolved": "26%"}, "mean bond length": {"bar": "missed, with an error in a change of 2.7% among films, against a bar of 2% and 22% for predicting no change", "least_change_taken_as_resolved": "4%"}, "mean coordination number": {"bar": "missed, with an error in a change of 13% (15% among films), against a bar of 10% and 69% for predicting no change", "least_change_taken_as_resolved": "17%"}}}, "atoms_in_the_cell": {"Hf": 6, "Nb": 2, "O": 72, "Ta": 22}, "density_g_per_cm3": 7.411, "youngs_modulus_gpa": 108.568, "mean_coordination": 5.633, "mean_bond_length_angstrom": 1.989, "formation_energy_ev_per_atom": -3.133, "static_dielectric_constant": 19.016, "refractive_index": 2.086, "tauc_gap_ev": 4.667, "bulk_modulus_gpa": 82.451, "shear_modulus_gpa": 42.392, "electronic_dielectric_constant": 4.178, "hse06_gap_between_levels_at_gamma_ev": 4.522, "failures": [], "structure_from_the_learned_potential": {"cubic_cell_side_angstrom": 11.333, "positions_angstrom": {"Hf": [[4.96, 7.343, 0.076], [5.613, 11.252, 3.738], [3.29, 9.627, 9.467], [2.994, 9.002, 5.714], [6.832, 7.034, 8.032], [8.389, 0.231, 1.577]], "Nb": [[11.048, 10.782, 10.385], [10.918, 3.055, 10.215]], "O": [[0.253, 0.937, 7.742], [6.53, 0.486, 2.167], [8.609, 7.399, 4.016], [9.947, 11.279, 5.961], [5.452, 3.192, 7.963], [5.125, 10.583, 8.268], [3.843, 7.217, 5.639], [6.066, 9.322, 3.334], [3.685, 0.225, 2.935], [1.807, 5.328, 5.129], [5.227, 9.22, 10.321], [3.785, 3.933, 3.102], [7.836, 10.617, 11.141], [6.416, 3.944, 10.475], [0.961, 5.971, 0.195], [3.295, 0.365, 9.422], [3.164, 11.145, 0.473], [8.427, 2.024, 0.701], [1.339, 10.978, 5.647], [2.214, 5.907, 7.868], [2.987, 7.652, 10.22], [4.797, 1.827, 4.459], [10.455, 11.095, 0.923], [4.659, 5.799, 1.269], [6.739, 7.748, 0.949], [6.258, 6.548, 3.27], [1.048, 8.376, 5.728], [0.28, 7.312, 9.127], [5.794, 4.437, 4.665], [7.339, 2.555, 5.126], [8.943, 6.86, 7.972], [0.787, 3.25, 6.423], [10.337, 8.976, 11.069], [9.733, 8.641, 6.14], [8.911, 1.942, 7.124], [4.688, 10.287, 5.508], [5.02, 5.68, 7.684], [10.199, 2.859, 4.711], [8.682, 9.439, 2.132], [1.349, 10.103, 10.067], [5.776, 1.153, 6.838], [4.013, 2.618, 9.989], [1.164, 9.394, 1.454], [7.356, 6.235, 6.227], [8.97, 4.905, 1.355], [10.561, 7.289, 1.937], [9.665, 6.443, 10.769], [0.949, 1.458, 10.578], [9.986, 1.115, 9.701], [6.61, 3.83, 1.858], [0.077, 4.818, 3.011], [9.164, 3.733, 10.122], [10.208, 9.995, 8.824], [3.12, 1.468, 7.194], [3.801, 3.821, 6.101], [3.4, 5.112, 10.085], [1.77, 2.131, 4.382], [10.929, 9.684, 3.578], [2.725, 9.279, 3.74], [3.995, 8.61, 1.345], [7.746, 8.487, 9.42], [10.324, 5.549, 5.628], [9.076, 0.792, 3.375], [7.205, 11.19, 5.127], [11.155, 3.602, 0.592], [6.168, 0.845, 9.797], [6.425, 8.648, 7.005], [5.909, 6.352, 9.82], [2.894, 9.175, 7.688], [7.783, 10.861, 8.022], [0.655, 4.297, 9.433], [2.703, 2.242, 1.406]], "Ta": [[7.897, 3.713, 0.318], [10.593, 9.146, 1.723], [10.806, 5.459, 1.341], [5.008, 4.586, 9.342], [5.552, 3.011, 5.844], [1.724, 6.203, 9.781], [2.775, 1.457, 11.001], [6.236, 10.499, 6.628], [6.803, 10.203, 9.734], [5.443, 4.92, 2.77], [7.234, 8.069, 2.718], [1.492, 1.453, 6.425], [9.017, 6.911, 5.774], [11.162, 9.709, 5.383], [2.886, 9.872, 2.009], [8.905, 1.563, 5.057], [4.833, 1.308, 8.587], [3.248, 5.611, 6.383], [9.786, 7.72, 9.549], [9.622, 0.445, 7.892], [3.216, 2.165, 3.251], [0.206, 4.308, 4.927]]}}, "structure_relaxed_by_dft": {"cubic_cell_side_angstrom": 11.27, "positions_angstrom": {"Hf": [[4.915, 7.283, 0.063], [5.571, 11.229, 3.704], [3.273, 9.568, 9.418], [2.995, 8.925, 5.665], [6.798, 6.942, 7.966], [8.342, 0.234, 1.565]], "Nb": [[10.982, 10.749, 10.35], [10.83, 3.058, 10.096]], "O": [[0.235, 0.964, 7.745], [6.476, 0.514, 2.113], [8.532, 7.386, 4.021], [9.901, 11.248, 5.93], [5.483, 3.162, 7.933], [5.109, 10.496, 8.219], [3.888, 7.172, 5.549], [5.983, 9.29, 3.3], [3.642, 0.232, 2.919], [1.861, 5.28, 5.051], [5.193, 9.178, 10.299], [3.723, 3.924, 3.095], [7.857, 10.557, 11.059], [6.352, 3.906, 10.48], [0.989, 5.943, 0.191], [3.29, 0.359, 9.389], [3.133, 11.074, 0.466], [8.455, 2.019, 0.697], [1.329, 10.939, 5.639], [2.228, 5.925, 7.778], [2.988, 7.615, 10.159], [4.757, 1.837, 4.421], [10.419, 11.048, 0.944], [4.644, 5.715, 1.231], [6.701, 7.703, 0.935], [6.198, 6.521, 3.26], [1.05, 8.294, 5.718], [0.29, 7.322, 9.053], [5.664, 4.478, 4.697], [7.28, 2.59, 5.04], [8.922, 6.808, 7.916], [0.792, 3.272, 6.454], [10.26, 8.936, 11.019], [9.664, 8.613, 6.135], [8.776, 1.925, 7.092], [4.651, 10.241, 5.464], [5.002, 5.637, 7.629], [10.158, 2.834, 4.717], [8.614, 9.409, 2.133], [1.331, 10.049, 9.996], [5.744, 1.13, 6.785], [3.988, 2.624, 9.913], [1.151, 9.314, 1.409], [7.348, 6.095, 6.206], [8.919, 4.902, 1.372], [10.496, 7.24, 1.966], [9.671, 6.4, 10.73], [0.918, 1.444, 10.514], [9.885, 1.11, 9.655], [6.589, 3.772, 1.901], [0.127, 4.747, 2.957], [9.087, 3.755, 10.035], [10.133, 9.94, 8.778], [3.116, 1.435, 7.181], [3.742, 3.73, 6.129], [3.372, 5.095, 10.02], [1.684, 2.186, 4.371], [10.876, 9.626, 3.579], [2.643, 9.256, 3.726], [3.974, 8.517, 1.373], [7.702, 8.41, 9.368], [10.327, 5.541, 5.536], [9.049, 0.78, 3.353], [7.177, 11.146, 5.085], [11.084, 3.577, 0.536], [6.142, 0.828, 9.766], [6.41, 8.554, 6.921], [5.893, 6.303, 9.765], [2.899, 9.123, 7.632], [7.727, 10.77, 7.973], [0.658, 4.322, 9.358], [2.659, 2.239, 1.397]], "Ta": [[7.866, 3.698, 0.348], [10.531, 9.09, 1.741], [10.771, 5.436, 1.313], [4.985, 4.535, 9.31], [5.529, 2.997, 5.836], [1.704, 6.175, 9.686], [2.746, 1.467, 10.936], [6.208, 10.408, 6.569], [6.773, 10.128, 9.685], [5.403, 4.888, 2.765], [7.182, 8.046, 2.705], [1.478, 1.473, 6.42], [8.989, 6.851, 5.763], [11.115, 9.645, 5.387], [2.862, 9.803, 1.985], [8.842, 1.557, 5.024], [4.818, 1.289, 8.539], [3.288, 5.567, 6.321], [9.73, 7.697, 9.505], [9.537, 0.437, 7.848], [3.155, 2.162, 3.247], [0.264, 4.262, 4.872]]}}, "run_times": ["melt and quench on the learned potential PET-MAD-S 1.6 (with VASP's single points, to correct its pressure), 6 runs (98 to 102 atoms): 5,066 to 7,102 s each on 4 vCPUs (AMD EPYC).", "r²SCAN+rVV10 relaxation in VASP, 6 runs (98 to 102 atoms): 432 to 2,226 s each on 16 vCPUs (AMD EPYC, Intel Xeon).", "r²SCAN response to a field in VASP, 4 runs (98 to 102 atoms): 1,561 to 3,405 s each on 16 vCPUs (AMD EPYC, Intel Xeon).", "r²SCAN response to a field in VASP (again, by damped steps, as the Born charges had missed their sum rule) (98 atoms): 2,816 s on 16 vCPUs (Intel Xeon).", "r²SCAN+rVV10 force constants in VASP, 4 runs (98 to 102 atoms): 712 to 918 s each on 16 vCPUs (AMD EPYC, Intel Xeon).", "r²SCAN+rVV10 elastic constants in VASP, 6 runs (98 to 102 atoms): 913 to 2,507 s each on 16 vCPUs (AMD EPYC, Intel Xeon).", "HSE06 levels in VASP, 4 runs (98 to 102 atoms): 233 to 350 s each on 16 vCPUs (Intel Xeon).", "r²SCAN optical spectrum in VASP, 4 runs (98 to 102 atoms): 482 to 874 s each on 16 vCPUs (AMD EPYC, Intel Xeon)."]}